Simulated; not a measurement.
{"formula": "Mg2VCo5B2", "space_group": "P4/mbm", "property": "Bader charges", "method": {"name": "r²SCAN, with Bader's analysis of the density", "program": "our DFT code", "known_error": "In our tests on over 100 crystals, our DFT code's and VASP's mean charges of an element differed by 0.01 e in the median, and by about 0.3 e at most, in perchlorates, where our DFT code's match a calculation with all the electrons."}, "notes": ["Sites are numbered by element in the order of the structure's list, and are given only where an element's atoms differ by 0.05 e or more.", "A Bader charge is not an oxidation state: in a salt it's usually smaller, and in an alloy it also counts how the atoms share the space.", "Our own script averages the atoms' charges, and gives any maximum of the density on a bond between two like atoms of a non-metal or metalloid to those atoms.", "Electrons between the atoms, as in an electride, count as an atom's unless the density has a maximum there.", "The remaining notes are on the crystal's structure and ground state.", "r²SCAN puts the magnetic metals Cr, Fe and Co too low in energy beside many of their compounds, so one that has been made can seem unstable, most of all where that element is among its competing phases."], "caution": "The crystal's structure or ground state is in some doubt; see the notes after the results.", "structure": {"cell": {"a": 8.664, "c": 2.802}, "sites": [["Mg", "4g", 0.1765, 0.6765, 0], ["V", "2a", 0, 0, 0], ["Co", "2c", 0, 0.5, 0.5], ["Co", "8j", 0.0683, 0.2164, 0.5], ["B", "4g", 0.3795, 0.8795, 0]], "relaxed_in": "r²SCAN", "starting_structure": "a calculated one from the Alexandria database"}, "values": {"mean_charges_e": {"Mg": 1.62, "V": 0.93, "Co": -0.62, "B": -0.54}, "charges_of_unlike_sites_e": {"Co1": -0.4, "Co2": -0.67}, "mean_basin_volumes_Å3": {"Mg": 4.9, "V": 9.9, "Co": 13.7, "B": 8.5}}, "ground_state": {"method": "r²SCAN", "program": "our DFT code", "energy_above_hull_meV_per_atom": 107, "magnetic_order": "ferrimagnetic", "kind_of_order_is_decided_in_this_method": false}, "notes_on_the_results": {"notes": ["The remaining notes are on the crystal's structure and ground state.", "DFT often gives a metal weak moments that the real one lacks, so this one's may not be real."]}, "run_times": {"this_property": ["Our DFT code, r²SCAN single point with Bader charges (20 atoms, 384 k-points, spin-polarised): 3.2 min on 16 vCPUs (AMD EPYC)."]}}